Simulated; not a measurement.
{"formula": "SmYbS3", "space_group": "Cmcm", "property": "band gap", "method": {"name": "HSE06, without phonons or spin–orbit coupling", "program": "our DFT code", "known_error": "We have no test on such magnets, and in our tests on 44 magnetic insulators of 3d metals HSE06 missed the measured gap by 0.7 eV on average."}, "notes": ["Whether the gap is direct is judged in the zone of the magnetic cell, which is twice as large as the crystal's primitive cell and folds its bands.", "Real 4f levels can lie within the gap, and absorb light below it.", "HSE06 with spin–orbit coupling isn't set up here for magnets.", "Spin–orbit coupling, which is left out, splits a partly filled f shell, and may change this gap markedly.", "The remaining notes are on the crystal's structure and ground state.", "Sm is calculated as trivalent, with its 4f electrons held in the core, so their moment and levels are left out. Its PAW file is pslibrary's, regenerated with an added f projector that was set by agreement with VASP.", "r²SCAN binds trivalent Yb too weakly, by about 0.6 eV for each Yb atom beyond its usual error, and divalent YbCl₂ by 0.4, in our tests against measurement. It also puts Yb's filled 4f levels too high, which narrows the gap of a compound of divalent Yb or closes it.", "The ground state's values with spin–orbit coupling are our DFT code's without it, plus the changes that VASP finds in r²SCAN, since our DFT code can't add it with our PAW files that hold 4f electrons in the core.", "r²SCAN can choose the wrong magnetic order, or give one to a crystal that really has none."], "structure": {"cell": {"a": 3.853, "b": 12.553, "c": 9.454}, "sites": [["Sm", "4c", 0, 0.252, 0.25], ["Yb", "4a", 0, 0, 0], ["S", "4c", 0, 0.9099, 0.25], ["S", "8f", 0, 0.3558, 0.5675]], "relaxed_in": "r²SCAN", "starting_structure": "a guess, made by putting other elements into another crystal's structure, and relaxing or resizing it with learned potentials"}, "values": {"band_gap_eV": 1.62, "gap_type": "indirect", "least_direct_gap_eV": 1.75, "band_gap_with_spin_orbit_eV": null, "sizes_of_the_largest_moments_within_atomic_spheres_μB": {"Yb": 0.97}}, "ground_state": {"method": "r²SCAN", "program": "our DFT code", "energy_above_hull_meV_per_atom": 26, "band_gap_eV": 0.05, "band_gap_with_spin_orbit_eV": 0.0, "magnetic_order_without_the_4f_moments_of_Sm": "antiferromagnetic"}, "run_times": {"this_property": ["Our DFT code, HSE06 single point with band energies, 2 runs (20 atoms, 20 k-points, spin-polarised): 57 min (bands at 5 k-points) and 61 min (bands at 9 k-points) on 16 vCPUs (Intel Xeon)."]}}